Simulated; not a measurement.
{"formula": "ZnPtAsO6", "space_group": "P-31c", "property": "surface energy and work function", "of": {"face": "(1 0 -1 2)", "termination": "2 O, with O at 0.28 Å beneath it as cut"}, "method": {"name": "r²SCAN on a slab", "program": "dft", "known_error": "In our r²SCAN tests on four faces of Fe and Ni, work functions were 0.25 to 1.0 eV too low, and Fe's mean surface energy matched measurement; other magnets' are untested."}, "notes": ["The slab was started in the crystal's magnetic order, and no other was tried at the face.", "The surface stress is rough: in our test on one face of a metal, it went from 0.8 to 1.9 N/m with the mesh and the thickness.", "The cut breaks 6.5 Zn–O (2.12 Å), 3.3 As–O (1.84 Å) and 3.3 Pt–O (1.97 Å) bonds per nm², for the two new faces together.", "The slab is bare and stoichiometric. A learned potential (PET-OMat) chose its cut and starting positions, from which r²SCAN relaxed it. A reconstruction may have been missed, and no other thickness was tried.", "The values leave out spin–orbit coupling.", "The remaining notes are on the crystal's structure and ground state.", "Without a U, r²SCAN can turn an insulating oxide or halide with moments into a metal.", "r²SCAN can give a metal moments that are too large, or that the real one lacks, and can choose the wrong order."], "caution": "Some of these results are doubtful; see the notes after them.", "values": {"surface_energy_J_per_m2": 0.94, "work_function_eV": 6.88, "tensile_surface_stress_averaged_over_directions_N_per_m": 1.7, "outer_atoms_move_out_from_slab_middle_A": {"O": 0.04}}, "structure": {"cell": {"a": 4.986, "c": 8.746}, "sites": [["Zn", "2b", 0, 0, 0], ["Pt", "2c", "1/3", "2/3", 0.25], ["As", "2d", "2/3", "1/3", 0.25], ["O", "12i", 0.0201, 0.3638, 0.634]], "relaxed_in": "r²SCAN", "starting_structure": "a calculated one from the Alexandria database", "slab": {"atoms": 72, "thickness_A": 12.3, "surface_cell": {"a": 4.99, "b": 12.29, "gamma": 90.0}}}, "ground_state": {"method": "r²SCAN", "program": "dft", "energy_above_hull_meV_per_atom": 66, "magnetic_order": "ferromagnetic"}, "notes_on_the_results": {"notes": ["Another cut of this face, which the learned potential puts about as low or lower, wasn't calculated to the end or failed a check.", "The remaining notes are on the crystal's structure and ground state.", "The Pt ions lie on a symmetry axis and, by a rough count from the net moment, may have their d level partly filled. Uniform strains that split it led to no clearly lower state, but no run started from a Jahn–Teller distortion that alternates from ion to ion. So r²SCAN could have missed a gap that needs such a distortion, or an order of the orbitals or charges.", "Spin–orbit coupling takes the ground state's density of states at the Fermi level from 0.36 to 0.49 per eV per atom."]}, "run_times": {"this_property": ["The learned potential PET-OMat, first guess at the structure, which DFT may not use (18 atoms): 8 s on 4 vCPUs (AMD EPYC).", "The learned potential PET-OMat, screening and relaxations of candidate slabs, 4 runs: from 76 s (at most 96 atoms, 1 face) to 5.6 min (at most 96 atoms, 11 faces) on 16 vCPUs, summing to 16 min.", "r²SCAN relaxation in a fixed cell, 4 runs (spin-polarised, cell with vacuum): from 1.9 min (54 atoms, 40 k-points, 7 steps) to 4.8 min (72 atoms, 24 k-points, 9 steps) on 16 vCPUs (AMD EPYC), summing to 12 min.", "r²SCAN single point, 7 runs (spin-polarised): from 83 s (18 atoms, 1,210 k-points) to 5.5 min (72 atoms, 55 k-points, cell with vacuum) on 16 vCPUs (AMD EPYC), summing to 19 min.", "Together these used 13 vCPU-hours.", "These runs were for 4 cuts of its faces together."]}}